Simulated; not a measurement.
{"material": "amorphous Be₀.₆Ta₀.₄O₁.₆ on GaN", "family": "amorphous insulators on GaN and silicon carbide", "design": {"channel": "GaN", "host": "Be", "guest": "Ta", "share": 0.4, "nitrogen": 0}, "what": "one cell of amorphous Be₀.₆Ta₀.₄O₁.₆", "formula": "Be27Ta18O72", "method": "Quenched from the melt with the learned potential PET-MAD, which also gave the vibrations, and relaxed with its cell in r²SCAN (our DFT code). The gap with vibrations is from one snapshot, so its difference from the gap at rest is noisy. A gap is at Γ. It passes over one filled level for every 20 anions, and up to as many empty ones that are spread over fewer than ten atoms. The optical permittivity is from r²SCAN in VASP.", "check_against_measurements": {"summary": "Barriers for holes were compared with 18 photoemission values from three groups, mostly of simple oxides on GaN. A change of insulator within one group's values was 0.63 eV off, against 1.03 eV for predicting no change, but among the metal oxides alone it was hardly better than predicting no change. Barriers for electrons failed the same check (1.6 eV off, no better than no change), and oxynitrides, the interface's own dipole and the other properties are unchecked.", "properties": {"barrier for holes": {"bar": "missed, with an error in a change of 0.63 eV, where 0.5 was allowed and predicting no change gives 1.03", "least_change_taken_as_resolved": "0.65 eV"}}, "failed": {"barrier for electrons": "an error in a change of 1.63 eV, against a bar of 0.50 and 1.60 for predicting no change"}}, "known_limit": "Against 12 measured cases on GaN and SiC, ten of this method's conduction edges were within about 0.8 eV, as often high as low. MgO's was about 3 eV too low, and that of an oxide of Al and Ti 1.5 eV too high. So a change in the barrier for electrons between insulators was no better than predicting none.", "caveats": ["By our own rule, a cell is partly crystallised if its cations' strongest Bragg peak is over half a perfect crystal's. Glassy ones have 0.15 to 0.4 of it, and some lie between.", "The hybrid's gaps of these glasses can miss those of real films by about 2 eV either way. Silica's is 9.9 eV against a measured 8.9 (Afanas'ev and Stesmans, 2000), and MgO's barriers on GaN are 2.3 eV for holes and 0.1 for electrons, against a measured 1.2 and 2.8 (Supardan and colleagues, 2019)."], "quench_ps": 15.3, "partly_crystallised": false, "density_g_cm3": 5.128, "optical_permittivity_zz": 3.244, "gap_ev": {"r2scan": 4.123, "hse06": 5.252, "dielectric_dependent_pbe0": 6.584, "dielectric_dependent_pbe0_with_vibrations": 6.254}, "cations": {"Be": {"anions_around": 3.519, "median_bond_angstrom": 1.593}, "Ta": {"anions_around": 5.333, "median_bond_angstrom": 1.94}}, "largest_force_left_ev_angstrom": 0.044, "structure_from_learned_potential": {"lattice_angstrom": [[11.4, 0.0, 0.0], [0.0, 11.4, 0.0], [0.0, 0.0, 11.4]], "sites_fractional": [["O", 0.4897, 0.0417, 0.4088], ["O", 0.2981, 0.7307, 0.924], ["O", 0.6765, 0.8275, 0.0387], ["O", 0.5699, 0.3639, 0.0286], ["Be", 0.3604, 0.0497, 0.4815], ["Be", 0.5319, 0.925, 0.3433], ["Be", 0.9681, 0.9538, 0.5989], ["Be", 0.6511, 0.5836, 0.2587], ["O", 0.3079, 0.6642, 0.205], ["O", 0.7295, 0.8273, 0.6498], ["O", 0.9495, 0.2379, 0.0771], ["Be", 0.3225, 0.3954, 0.0923], ["Ta", 0.58, 0.1569, 0.4868], ["O", 0.7854, 0.5336, 0.2103], ["Be", 0.0466, 0.5342, 0.5956], ["Ta", 0.8189, 0.0031, 0.3335], ["Be", 0.5826, 0.3334, 0.7145], ["O", 0.0752, 0.2123, 0.4888], ["O", 0.952, 0.822, 0.5641], ["Be", 0.2462, 0.3598, 0.8691], ["O", 0.5698, 0.3004, 0.5852], ["Be", 0.9963, 0.1954, 0.1944], ["O", 0.3645, 0.7033, 0.588], ["Be", 0.4499, 0.8754, 0.7269], ["O", 0.3299, 0.5329, 0.3744], ["O", 0.3833, 0.4737, 0.6419], ["Be", 0.4281, 0.5864, 0.5838], ["Ta", 0.3326, 0.8239, 0.2396], ["O", 0.1238, 0.4195, 0.3818], ["O", 0.5241, 0.5539, 0.4978], ["O", 0.6287, 0.4264, 0.7976], ["O", 0.3813, 0.518, 0.0397], ["O", 0.0451, 0.6176, 0.2436], ["Be", 0.4141, 0.8229, 0.5259], ["O", 0.3356, 0.3306, 0.462], ["O", 0.9013, 0.1448, 0.2792], ["O", 0.734, 0.544, 0.6193], ["O", 0.6695, 0.0547, 0.592], ["O", 0.677, 0.9078, 0.373], ["Be", 0.4871, 0.0037, 0.0949], ["Ta", 0.1882, 0.5308, 0.2805], ["Ta", 0.8253, 0.8958, 0.0849], ["O", 0.4135, 0.141, 0.5806], ["Ta", 0.9199, 0.5917, 0.1387], ["O", 0.5316, 0.8207, 0.8215], ["O", 0.1713, 0.5655, 0.6389], ["O", 0.7159, 0.3088, 0.2173], ["O", 0.204, 0.4398, 0.1544], ["Ta", 0.5804, 0.717, 0.9303], ["O", 0.5178, 0.5367, 0.2304], ["Ta", 0.3724, 0.3, 0.6277], ["Be", 0.8121, 0.0763, 0.6033], ["Ta", 0.5532, 0.2762, 0.1751], ["O", 0.2745, 0.1117, 0.3959], ["O", 0.9845, 0.4169, 0.619], ["O", 0.7125, 0.145, 0.3813], ["O", 0.3431, 0.321, 0.9681], ["O", 0.8808, 0.6458, 0.7483], ["Ta", 0.1939, 0.247, 0.3775], ["Be", 0.0335, 0.731, 0.51], ["O", 0.8539, 0.349, 0.3791], ["Ta", 0.9394, 0.3043, 0.5164], ["O", 0.7144, 0.6202, 0.9029], ["Be", 0.7954, 0.2343, 0.3054], ["O", 0.892, 0.732, 0.0668], ["O", 0.1247, 0.3556, 0.9238], ["O", 0.9001, 0.8858, 0.2444], ["O", 0.6536, 0.7207, 0.2486], ["Ta", 0.8278, 0.7098, 0.6001], ["O", 0.2915, 0.4937, 0.8426], ["O", 0.4676, 0.2963, 0.7792], ["O", 0.5068, 0.8848, 0.6064], ["Be", 0.7596, 0.42, 0.2981], ["Be", 0.4287, 0.6014, 0.1389], ["O", 0.9916, 0.1776, 0.846], ["O", 0.6627, 0.4847, 0.3714], ["Be", 0.6356, 0.9182, 0.6129], ["O", 0.438, 0.8232, 0.3846], ["O", 0.2422, 0.3141, 0.7224], ["O", 0.5268, 0.1276, 0.1313], ["O", 0.2688, 0.8913, 0.1045], ["O", 0.5371, 0.2846, 0.3582], ["Be", 0.3334, 0.5982, 0.9247], ["Be", 0.6878, 0.7713, 0.3654], ["Ta", 0.0035, 0.0201, 0.8255], ["Be", 0.5855, 0.7937, 0.155], ["Be", 0.2619, 0.4922, 0.7095], ["Be", 0.2331, 0.9473, 0.6623], ["O", 0.4011, 0.3447, 0.2033], ["O", 0.323, 0.9174, 0.7608], ["O", 0.4872, 0.5891, 0.8742], ["Ta", 0.2935, 0.8925, 0.9356], ["Be", 0.665, 0.5609, 0.4902], ["O", 0.4996, 0.7096, 0.0793], ["O", 0.4991, 0.9061, 0.1974], ["Be", 0.2134, 0.8625, 0.4543], ["O", 0.7482, 0.0151, 0.161], ["O", 0.9044, 0.9605, 0.9547], ["O", 0.9683, 0.6166, 0.5215], ["O", 0.4308, 0.9725, 0.9772], ["O", 0.0964, 0.9754, 0.6762], ["Be", 0.2341, 0.6705, 0.5803], ["Ta", 0.7741, 0.5195, 0.7828], ["O", 0.7295, 0.6866, 0.4603], ["O", 0.143, 0.9676, 0.906], ["O", 0.2079, 0.8745, 0.3233], ["Ta", 0.4711, 0.4172, 0.9087], ["O", 0.8632, 0.3935, 0.8334], ["O", 0.8864, 0.0065, 0.7044], ["Ta", 0.4743, 0.4496, 0.3709], ["Ta", 0.9748, 0.3236, 0.9442], ["O", 0.8394, 0.2134, 0.5995], ["O", 0.1619, 0.7481, 0.4987], ["O", 0.9531, 0.4809, 0.029], ["O", 0.8868, 0.0127, 0.4865], ["O", 0.1209, 0.2157, 0.238], ["O", 0.293, 0.9333, 0.5367]]}, "structure_after_r2scan": {"lattice_angstrom": [[11.455, 0.024, -0.251], [0.024, 11.565, 0.014], [-0.251, 0.014, 11.378]], "sites_fractional": [["O", 0.4862, 0.0398, 0.4073], ["O", 0.2957, 0.7274, 0.9186], ["O", 0.6755, 0.8292, 0.0382], ["O", 0.5739, 0.3584, 0.0215], ["Be", 0.3527, 0.0512, 0.4782], ["Be", 0.5352, 0.9259, 0.3447], ["Be", 0.9639, 0.9597, 0.6068], ["Be", 0.6682, 0.5899, 0.2545], ["O", 0.3205, 0.6544, 0.2073], ["O", 0.7258, 0.828, 0.6587], ["O", 0.9349, 0.2571, 0.0752], ["Be", 0.33, 0.4001, 0.0829], ["Ta", 0.575, 0.1552, 0.4883], ["O", 0.7965, 0.5327, 0.21], ["Be", 0.0499, 0.5337, 0.5945], ["Ta", 0.8156, 0.0075, 0.3353], ["Be", 0.5802, 0.3338, 0.7166], ["O", 0.0612, 0.2024, 0.4891], ["O", 0.9457, 0.828, 0.577], ["Be", 0.2456, 0.3621, 0.8658], ["O", 0.5654, 0.295, 0.5889], ["Be", 0.9785, 0.2017, 0.1906], ["O", 0.3708, 0.6916, 0.5744], ["Be", 0.4424, 0.8758, 0.7258], ["O", 0.3426, 0.5069, 0.3697], ["O", 0.3879, 0.4653, 0.6358], ["Be", 0.4294, 0.5725, 0.5712], ["Ta", 0.3409, 0.8129, 0.2408], ["O", 0.1249, 0.4123, 0.3637], ["O", 0.532, 0.5507, 0.494], ["O", 0.6247, 0.4338, 0.7934], ["O", 0.3861, 0.5206, 0.0347], ["O", 0.0581, 0.6114, 0.2321], ["Be", 0.4391, 0.7979, 0.5208], ["O", 0.2995, 0.3132, 0.4768], ["O", 0.8894, 0.1485, 0.2763], ["O", 0.7356, 0.549, 0.6225], ["O", 0.6662, 0.0518, 0.5935], ["O", 0.6784, 0.9104, 0.3747], ["Be", 0.4837, 0.0022, 0.0978], ["Ta", 0.1978, 0.5187, 0.2715], ["Ta", 0.824, 0.8983, 0.0881], ["O", 0.4163, 0.1392, 0.5764], ["Ta", 0.9243, 0.5935, 0.133], ["O", 0.526, 0.8221, 0.823], ["O", 0.1786, 0.5621, 0.6304], ["O", 0.7121, 0.3135, 0.2216], ["O", 0.2118, 0.4332, 0.1435], ["Ta", 0.5798, 0.7179, 0.9302], ["O", 0.5351, 0.5432, 0.2201], ["Ta", 0.3686, 0.2944, 0.6266], ["Be", 0.8067, 0.0783, 0.6086], ["Ta", 0.5556, 0.2741, 0.1667], ["O", 0.2692, 0.1093, 0.3812], ["O", 0.9913, 0.4159, 0.6145], ["O", 0.7057, 0.1453, 0.3814], ["O", 0.3456, 0.325, 0.9642], ["O", 0.8774, 0.6489, 0.7604], ["Ta", 0.1752, 0.2353, 0.3778], ["Be", 0.0319, 0.7393, 0.5319], ["O", 0.8526, 0.3448, 0.3848], ["Ta", 0.9338, 0.2979, 0.5255], ["O", 0.7125, 0.6199, 0.9081], ["Be", 0.787, 0.234, 0.3114], ["O", 0.8906, 0.7374, 0.0742], ["O", 0.1239, 0.3606, 0.9178], ["O", 0.8998, 0.8938, 0.2509], ["O", 0.6651, 0.7248, 0.2468], ["Ta", 0.8269, 0.7151, 0.6111], ["O", 0.2966, 0.4935, 0.836], ["O", 0.4716, 0.2945, 0.7835], ["O", 0.5036, 0.8804, 0.6081], ["Be", 0.7678, 0.4229, 0.2987], ["Be", 0.4356, 0.6036, 0.1325], ["O", 0.9919, 0.1781, 0.8556], ["O", 0.6778, 0.4937, 0.3716], ["Be", 0.6323, 0.9184, 0.6194], ["O", 0.4552, 0.816, 0.386], ["O", 0.2447, 0.3149, 0.724], ["O", 0.5218, 0.1262, 0.1315], ["O", 0.2703, 0.8764, 0.1052], ["O", 0.5355, 0.2904, 0.3612], ["Be", 0.3372, 0.599, 0.9175], ["Be", 0.6915, 0.7764, 0.3667], ["Ta", 0.9995, 0.0228, 0.8332], ["Be", 0.5892, 0.7968, 0.1532], ["Be", 0.268, 0.4857, 0.7013], ["Be", 0.2228, 0.9541, 0.6623], ["O", 0.4167, 0.3555, 0.1944], ["O", 0.3166, 0.914, 0.7596], ["O", 0.4868, 0.5916, 0.8719], ["Ta", 0.29, 0.8872, 0.9346], ["Be", 0.6708, 0.5675, 0.4919], ["O", 0.5012, 0.7131, 0.0776], ["O", 0.5006, 0.9046, 0.199], ["Be", 0.2124, 0.8655, 0.4616], ["O", 0.7415, 0.013, 0.1612], ["O", 0.9024, 0.9652, 0.9624], ["O", 0.9684, 0.6252, 0.5362], ["O", 0.4237, 0.9701, 0.98], ["O", 0.0888, 0.984, 0.6834], ["Be", 0.2378, 0.6719, 0.5821], ["Ta", 0.7709, 0.5228, 0.7867], ["O", 0.7279, 0.6934, 0.4663], ["O", 0.1404, 0.9626, 0.9108], ["O", 0.2209, 0.8505, 0.3301], ["Ta", 0.4722, 0.4195, 0.9021], ["O", 0.8598, 0.392, 0.825], ["O", 0.8801, 0.0088, 0.7109], ["Ta", 0.4969, 0.4552, 0.3549], ["Ta", 0.9747, 0.3306, 0.9401], ["O", 0.832, 0.2144, 0.609], ["O", 0.1583, 0.7628, 0.5237], ["O", 0.9522, 0.4914, 0.016], ["O", 0.8838, 0.019, 0.4917], ["O", 0.105, 0.2125, 0.2314], ["O", 0.2746, 0.9544, 0.5377]]}, "run_times": ["r²SCAN and HSE06 on the channel's crystal in our DFT code (4 atoms): 11 s on 16 vCPUs (Intel Xeon).", "melt, quench and vibrations of the glass with PET-MAD, 6 runs (117 atoms): 2,863 to 4,003 s each on 4 vCPUs (AMD EPYC).", "r²SCAN relaxation of the glass in our DFT code, 6 runs (117 atoms): 340 to 501 s each on 16 vCPUs (AMD EPYC, Intel Xeon).", "levels of the glass in our DFT code, once with HSE06 and twice with dielectric-dependent PBE0, 6 runs (117 atoms): 192 to 860 s each on 16 vCPUs (AMD EPYC, Intel Xeon).", "melt and quench of the insulator on the channel with PET-MAD, 10 runs (294 atoms): 1,228 to 2,573 s each on 16 vCPUs (AMD EPYC).", "r²SCAN relaxation of the stack in our DFT code, 10 runs (384 atoms): 313 to 788 s each on 16 vCPUs (AMD EPYC, Intel Xeon)."]}